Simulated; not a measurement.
{"property": "binding of a point defect to a dislocation", "host": "Ge", "host_structure": "diamond-cubic", "dislocation": "90° Shockley partial", "burgers_vector": "1/6⟨112⟩, 2.32 Å long", "line": "⟨110⟩", "glide_plane": "{111}", "form": "glide set, with the double-period reconstruction", "defect": "interstitial Li", "series": ["Interstitials at the 90° Shockley partial (double period) in Ge, by defect", "Interstitial Li at the dislocations of Ge, by dislocation", "Interstitial Li at the 90° Shockley partial (double period) in diamond-cubic elements, by host"], "definition": "The defect's energy in the perfect crystal less that at its best place found at the core, each over the same cell without it, so that a positive value means attraction. The defect is defined by the atoms added and removed, and may take any shape. The main value has the Fermi level at the middle of each method's own gap, and on each side the charge that HSE06 makes stable there, among those found. The cores' own bands keep their filling.", "cell": "A periodic cell of 576 atoms, 16.1 Å long along the line, has two straight dislocations of opposite sign, joined by a ribbon of intrinsic stacking fault. Each lies 20 Å from the nearest other, and the cell was strained to cancel its mean stress, except along the line. One dislocation takes the defect.", "method": "Plane-wave PAW DFT in our DFT code, at 0 K, with no vibrations or spin–orbit coupling. Every run has a cutoff of 330 eV (the middle of its fade, and below the program's default for many elements), with our DFT code's larger frozen core for Ge, and Gaussian smearing of 0.01 eV. r²SCAN relaxed the structures, at its own lattice. The values in HSE06 and a dielectric-dependent r²SCAN hybrid (5.6% exact exchange, which is 1/ε∞ in r²SCAN) are single points on those. Each supercell's energy follows our DFT code's search for lower electronic states, magnetic ones included. The reference is a perfect supercell of 576 atoms with the same length along the line. Forces are under 0.02 eV/Å, at the k-point (¼, ¼, ¼). Charged cells have Kumagai and Oba's correction, with r²SCAN's static permittivity (a mean of 17.7), and the two cells are aligned by the potential at the atoms farthest from the cores. A charge counts only where our own test finds its carriers bound to the defect, and not spread through the cell or along a core. A carrier that only a hybrid's own relaxation would trap is missed.", "search": "At the core the learned potential PET-MAD made 96 relaxations, from unlike hollows and other places and from random leaps. At each charge of the main search another learned potential relaxed 76 starts. In 48 more in all, the interstitial had changed places with a near atom. DFT relaxed 11 structures: the lowest of those, and at other charges its own lowest. The perfect crystal was searched likewise, with 4 in DFT.", "known_errors": "This kind of calculation missed its small check against measurements. In Si, r²SCAN binds neutral O 44% and neutral B 90% more strongly than measured, and neutral Au 53% more weakly, though measurements average over sites. A weaker check of sites, mostly against images of nitride alloys, passed with 9 of 10: in eight cases in GaN, AlN and diamond (four from one experiment) r²SCAN puts the solute on the observed side of the core, as its size alone would, and in GaN it picks the dislocation that gathers more Al, but not the one that gathers more Mg. Binding energies in other hosts, and the charge levels, are unchecked. In 15 repeats, a cell with 1.8 times the atoms changed r²SCAN's binding by 0.025 eV (3%) on average, and by up to 0.08 eV (20%) for a charged dopant in GaAs. In 5, a longer line changed it by 0.016 eV (1%) on average. In 29 random cases, two searches from different seeds, one twice as wide and neither with exchanges of atoms, gave main values within 0.05 eV in 25. For a vacancy and an interstitial in SiC they differed by 0.6 and 0.7 eV (19 and 66%). In 6 cases the energy at some charge differed by over 0.1 eV, so the other charges and the levels are less sure. On 67 bindings in 14 semiconductors, r²SCAN in VASP differed by 0.024 eV (2%) on average, and at most by 0.18 eV (43%), for Cu in InP. That leaves out five in which VASP ended in another spin state, and those in which it gave no value. In 58 tests of r²SCAN, PBEsol and RPBE on small cells, these settings gave forces within 0.5% of those at 600 eV with the default cores.", "doubts": ["Some of these results are doubtful; see the notes after them."], "charge": {"at_the_core": 1, "in_the_perfect_crystal": 1}, "binding_energy_eV": {"r²SCAN": 0.28, "HSE06": 0.25, "dielectric-dependent r²SCAN hybrid": 0.28}, "agreement": "All find attraction. They span 0.03 eV, or 11% of their mean size.", "by_charge": {"+3": {"r²SCAN at the core": "leaves holes in a band", "r²SCAN in the perfect crystal": "leaves holes in a band"}, "+1": {"r²SCAN at the core": "10 Ge at 2.65–3.26 Å, 0.0 μB", "r²SCAN in the perfect crystal": "10 Ge at 2.54–2.87 Å, 0.0 μB", "binding_eV": {"r²SCAN": 0.28, "HSE06": 0.25}}, "0": {"r²SCAN at the core": "leaves electrons in a band", "r²SCAN in the perfect crystal": "leaves electrons in a band"}, "−1": {"r²SCAN at the core": "leaves electrons in a band", "r²SCAN in the perfect crystal": "not calculated"}}, "charge_levels": {"about": "Transitions between the charges that count, in eV above the perfect crystal's valence edge, so with no shallow, hydrogen-like ones. HSE06 has only the charges that r²SCAN makes stable in or near its gap, at the core or in the crystal. The core's are given only within the window in which the clean core stays neutral, as judged by the clean array's bands and by opening a bond to trap two carriers.", "r²SCAN": {"crystal's_gap": 0.34, "in_the_perfect_crystal": "none found", "window": [0.02, 0.24], "at_the_core": "none found", "binding_eV_with_the_Fermi_level_at_the_window's_ends": [0.28, 0.28]}, "HSE06": {"crystal's_gap": 0.77, "in_the_perfect_crystal": "none found", "window": [0.04, 0.61], "at_the_core": "none found", "binding_eV_with_the_Fermi_level_at_the_window's_ends": [0.25, 0.25]}}, "by_place": {"about": "r²SCAN's binding at each unlike place that it relaxed, with the charge +1 there and in the perfect crystal.", "columns": ["x from the core's middle (Å)", "y", "the clean site's volume (% over the crystal's)", "nearest atoms", "binding (eV)"], "rows": [[-1.3, 0.9, 3.5, "10 Ge at 2.65–3.26 Å", 0.28], [1.5, 1.1, 3.8, "10 Ge at 2.70–3.16 Å", 0.28], [-2.1, 1.7, 4.9, "9 Ge at 2.60–3.21 Å", 0.17], [5.2, 1.6, 2.0, "10 Ge at 2.58–3.17 Å", 0.08]]}, "structures_in_r²SCAN": {"about": "Of the main states. Atoms are given in Å from the guest, with z along the line, and at the core y normal to {111}. The crystal's nearest neighbours are 2.46 Å apart. An interstitial's clean site is the six nearest atoms of the clean cell. A Löwdin charge depends on its basis, and suits only a comparison of the two places.", "clean_core": {"period_ang": 8.03, "in_8.03_ang_of_line": {"rings_of_3_4_5_or_7_atoms": {"5": 4, "7": 8}, "atoms_without_their_four_usual_neighbours": {}}, "shortest_and_longest_bonds_ang": {"Ge–Ge": [2.4, 2.58]}, "least_and_greatest_bond_angle_deg": [94, 134]}, "at_the_core": {"ang_from_the_core's_middle": 1.6, "side": "away from the extra half-plane (stretched)", "clean_site's_Voronoi_volume_percent_over_the_crystal's": 3.5, "electron's_potential_energy_at_the_clean_site_over_the_far_atoms'_eV": -0.06, "nearest_atoms": "10 Ge at 2.65–3.26 Å", "host_atoms_that_moved_over_0.3_bonds": 0, "Lowdin_charge_e": 0.75, "moment_added_to_the_cell_muB": 0.0, "charge_correction_eV": 0.04, "atoms": ["Li 0.00 0.00 0.00", "Ge -2.59 -0.57 0.05", "Ge 2.24 -0.53 -1.42", "Ge 0.20 2.73 0.26", "Ge 2.10 -1.58 0.91", "Ge 0.70 -0.57 2.66", "Ge -2.25 1.92 0.18", "Ge -1.52 -1.55 -2.06", "Ge 1.57 1.91 -1.69", "Ge -1.63 -1.36 2.18", "Ge 1.30 1.86 2.34", "Ge 0.82 -1.56 -3.11", "Ge 1.50 -3.91 0.37"]}, "in_the_perfect_crystal": {"nearest_atoms": "10 Ge at 2.54–2.87 Å", "host_atoms_that_moved_over_0.3_bonds": 0, "Lowdin_charge_e": 0.75, "moment_added_to_the_cell_muB": 0.0, "charge_correction_eV": 0.05, "atoms": ["Li 0.00 0.00 0.00", "Ge 1.20 -0.85 -2.07", "Ge -2.40 -0.85 0.00", "Ge 1.20 -0.85 2.08", "Ge 0.00 2.55 0.00", "Ge -1.17 -1.65 -2.02", "Ge 1.17 1.66 -2.02", "Ge 2.34 -1.65 0.00", "Ge -2.34 1.66 0.00", "Ge -1.17 -1.65 2.03", "Ge 1.17 1.66 2.03"]}}, "notes_on_the_results": {"doubts": ["Our DFT code warned of gap_may_close in HSE06 and the dielectric-dependent r²SCAN hybrid."]}, "run_times": ["r²SCAN relaxation of the host alone in the dipole's cell, with a search for lower electronic states, in our DFT code (576 atoms): 376 s on 32 vCPUs (AMD EPYC).", "a search of a defect's sites and shapes, with the learned potential PET-MAD, 2 runs (576 atoms): 204 to 321 s each on 16 vCPUs (AMD EPYC).", "r²SCAN relaxation of the defect in the dipole's cell, with a search for lower electronic states, in our DFT code, 11 runs (577 atoms): 433 to 1,761 s each on 32 vCPUs (AMD EPYC).", "relaxations with a learned potential, and not DFT, 10 runs (577 atoms): 7 to 18 s each on one shared H100.", "HSE06 single point of the defect in the dipole's cell, with a search for lower electronic states, in our DFT code (577 atoms): 52 s on one H100.", "HSE06 single point of the host alone in the dipole's cell, with a search for lower electronic states, in our DFT code (576 atoms): 48 s on one H200.", "r²SCAN relaxation of carriers that the clean core traps, in the dipole's cell, with a search for lower electronic states, in our DFT code, 2 runs (576 atoms): 417 to 443 s each on 32 vCPUs (AMD EPYC).", "dielectric-dependent r²SCAN hybrid single point of the defect in the dipole's cell, with a search for lower electronic states, in our DFT code (577 atoms): 65 s on one H100.", "dielectric-dependent r²SCAN hybrid single point of the host alone in the dipole's cell, with a search for lower electronic states, in our DFT code (576 atoms): 61 s on one H200.", "r²SCAN relaxation of the host alone in the perfect supercell, with a search for lower electronic states, in our DFT code (576 atoms): 359 s on 32 vCPUs (AMD EPYC).", "r²SCAN relaxation of the defect in the perfect supercell, with a search for lower electronic states, in our DFT code, 4 runs (577 atoms): 392 to 1,393 s each on 32 vCPUs (AMD EPYC).", "HSE06 single point of the defect in the perfect supercell, with a search for lower electronic states, in our DFT code (577 atoms): 50 s on one H100.", "HSE06 single point of the host alone in the perfect supercell, with a search for lower electronic states, in our DFT code (576 atoms): 46 s on one H200.", "dielectric-dependent r²SCAN hybrid single point of the defect in the perfect supercell, with a search for lower electronic states, in our DFT code (577 atoms): 64 s on one H100.", "dielectric-dependent r²SCAN hybrid single point of the host alone in the perfect supercell, with a search for lower electronic states, in our DFT code (576 atoms): 62 s on one H200."]}